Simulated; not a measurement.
{"series": "Exchange of hydroxide, oxide or water for NH₃, to give M(V) with 1 × ammonia, at a net charge of 0", "what_changes": "the element M", "about": "These values are gathered from the members' own records, and the series may have further members that aren't given here. A pair of members is compared in the methods that have both. The methods disagree on it if two put it in opposite orders, each by more than any stated margin, and it's otherwise too close to tell if one is within that margin. Signs are counted likewise. A percentage is null where the mean size is within the margin. Agreement between methods doesn't show that they're right.", "quantities": [{"quantity": "log₁₀ K of exchange, with 12 outer waters", "methods_and_checks": ["Single points in def2-TZVPD and SMD water, with any CCSD(T) in a local approximation (DLPNO) and near its basis limit, on B3LYP-D4's structures and vibrations of the lowest forms that a learned potential proposed, at 25 °C. Any CCSD(T) has ωB97M-V's outer waters. All methods share their arrangements, which scatter by about 6 kJ/mol a solute, so small differences between members may be chance. We found too few measured constants of this sort to check it. As a rough guide, this is the check of our binding constants. Against 553 binding constants that were measured, or follow from measured constants, ωB97M-V's values with 12 outer waters were 2.5 powers of ten off on average (50% of their mean size), with a mean error of +1.8.", {"for": ["Nb", "Ta"], "about": "The local approximation can err more for a metal's oxo ions than for other species. On seven such reactions it was within 0.04 eV of canonical CCSD(T) for four, and off by 1.0, 2.2 and 2.3 powers of ten for the rest, the last being for HMnO₄'s pKa with no outer waters, which it puts at −2.0 against the canonical −4.3 (about 50% off)."}], "members": [{"member": "Nb", "note": "[NbO(OH)₃(H₂O)₂] + NH₃ ⇌ [NbO(NH₃)(OH)₃(H₂O)] + H₂O.", "ωB97M-V": 3.0, "PBE0-D3(BJ)": 3.2, "r²SCAN-D4": 2.4, "CCSD(T)": 2.8}, {"member": "Mo", "note": "[MoO(OH)₃(H₂O)] + NH₃ ⇌ [MoO(NH₃)(OH)₃(H₂O)].", "ωB97M-V": 4.1, "PBE0-D3(BJ)": 2.5, "r²SCAN-D4": 2.6}, {"member": "Ta", "note": "[TaO(OH)₃(H₂O)₂] + NH₃ ⇌ [TaO(NH₃)(OH)₃(H₂O)] + H₂O.", "ωB97M-V": 3.5, "PBE0-D3(BJ)": 4.2, "r²SCAN-D4": 3.3, "CCSD(T)": 3.3}], "agreement": {"margin": 0.5, "all methods": {"on_each_member's_sign": {"agree": 3, "disagree": 0}, "on_each_pair's_order": {"agree": 0, "disagree": 2, "too_close_to_tell": 1}}, "PBE0-D3(BJ) against ωB97M-V": {"on_each_member's_sign": {"agree": 3, "disagree": 0}, "on_each_pair's_order": {"agree": 0, "disagree": 2, "too_close_to_tell": 1}, "mean_difference": -0.233, "mean_absolute_difference_as_percent_of_the_mean_size": 23.6, "mean_absolute_difference_in_changes_between_members_as_percent_of_their_mean_size": 209.1}, "r²SCAN-D4 against ωB97M-V": {"on_each_member's_sign": {"agree": 3, "disagree": 0}, "on_each_pair's_order": {"agree": 0, "disagree": 1, "too_close_to_tell": 2}, "mean_difference": -0.767, "mean_absolute_difference_as_percent_of_the_mean_size": 21.7, "mean_absolute_difference_in_changes_between_members_as_percent_of_their_mean_size": 118.2}, "CCSD(T) against ωB97M-V": {"on_each_member's_sign": {"agree": 2, "disagree": 0}, "on_each_pair's_order": {"agree": 0, "disagree": 0, "too_close_to_tell": 1}, "mean_difference": -0.2, "mean_absolute_difference_as_percent_of_the_mean_size": 6.2, "mean_absolute_difference_in_changes_between_members_as_percent_of_their_mean_size": null}}}, {"quantity": "log₁₀ K of exchange, with no outer waters", "methods_and_checks": ["Single points in def2-TZVPD and SMD water, with any CCSD(T) in a local approximation (DLPNO) and near its basis limit, on B3LYP-D4's structures and vibrations of the lowest forms that a learned potential proposed, at 25 °C. Each species' form was chosen by ωB97M-V, allowing for outer waters, and so needn't be its lowest without them, or in another method. We found too few measured constants of this sort to check it. As a rough guide, this is the check of our binding constants. Against 553 binding constants that were measured, or follow from measured constants, ωB97M-V's values with no outer waters were 9.3 powers of ten off on average (185% of their mean size), with a mean error of +9.3.", {"for": ["Nb", "Ta"], "about": "The local approximation can err more for a metal's oxo ions than for other species. On seven such reactions it was within 0.04 eV of canonical CCSD(T) for four, and off by 1.0, 2.2 and 2.3 powers of ten for the rest, the last being for HMnO₄'s pKa with no outer waters, which it puts at −2.0 against the canonical −4.3 (about 50% off)."}], "members": [{"member": "Nb", "note": "[NbO(OH)₃(H₂O)₂] + NH₃ ⇌ [NbO(NH₃)(OH)₃(H₂O)] + H₂O.", "ωB97M-V": 3.5, "PBE0-D3(BJ)": 3.9, "r²SCAN-D4": 3.1, "LC-ωPBE-D3(BJ)": 4.3, "CCSD(T)": 3.3}, {"member": "Mo", "note": "[MoO(OH)₃(H₂O)] + NH₃ ⇌ [MoO(NH₃)(OH)₃(H₂O)].", "ωB97M-V": 3.9, "PBE0-D3(BJ)": 3.6, "r²SCAN-D4": 3.7, "LC-ωPBE-D3(BJ)": 4.2}, {"member": "Ta", "note": "[TaO(OH)₃(H₂O)₂] + NH₃ ⇌ [TaO(NH₃)(OH)₃(H₂O)] + H₂O.", "ωB97M-V": 4.1, "PBE0-D3(BJ)": 4.6, "r²SCAN-D4": 3.7, "LC-ωPBE-D3(BJ)": 4.9, "CCSD(T)": 3.9}], "agreement": {"margin": 0.5, "all methods": {"on_each_member's_sign": {"agree": 3, "disagree": 0}, "on_each_pair's_order": {"agree": 1, "disagree": 0, "too_close_to_tell": 2}}, "PBE0-D3(BJ) against ωB97M-V": {"on_each_member's_sign": {"agree": 3, "disagree": 0}, "on_each_pair's_order": {"agree": 1, "disagree": 0, "too_close_to_tell": 2}, "mean_difference": 0.2, "mean_absolute_difference_as_percent_of_the_mean_size": 10.4, "mean_absolute_difference_in_changes_between_members_as_percent_of_their_mean_size": null}, "r²SCAN-D4 against ωB97M-V": {"on_each_member's_sign": {"agree": 3, "disagree": 0}, "on_each_pair's_order": {"agree": 1, "disagree": 0, "too_close_to_tell": 2}, "mean_difference": -0.333, "mean_absolute_difference_as_percent_of_the_mean_size": 8.7, "mean_absolute_difference_in_changes_between_members_as_percent_of_their_mean_size": null}, "LC-ωPBE-D3(BJ) against ωB97M-V": {"on_each_member's_sign": {"agree": 3, "disagree": 0}, "on_each_pair's_order": {"agree": 1, "disagree": 0, "too_close_to_tell": 2}, "mean_difference": 0.633, "mean_absolute_difference_as_percent_of_the_mean_size": 16.5, "mean_absolute_difference_in_changes_between_members_as_percent_of_their_mean_size": null}, "CCSD(T) against ωB97M-V": {"on_each_member's_sign": {"agree": 2, "disagree": 0}, "on_each_pair's_order": {"agree": 1, "disagree": 0}, "mean_difference": -0.2, "mean_absolute_difference_as_percent_of_the_mean_size": 5.3, "mean_absolute_difference_in_changes_between_members_as_percent_of_their_mean_size": 0.0}}}, {"quantity": "the product's shortest bond from the centre to that ligand, in Å", "methods_and_checks": ["B3LYP-D4 in C-PCM water, with no outer waters. Each species' form was chosen by ωB97M-V, allowing for outer waters, and so needn't be its lowest without them, or in another method."], "members": [{"member": "Nb", "note": "In [NbO(NH₃)(OH)₃(H₂O)].", "B3LYP-D4": 2.335}, {"member": "Mo", "note": "In [MoO(NH₃)(OH)₃(H₂O)].", "B3LYP-D4": 2.235}, {"member": "Ta", "note": "In [TaO(NH₃)(OH)₃(H₂O)].", "B3LYP-D4": 2.32}]}]}